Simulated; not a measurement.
{"formula": "Nd4Ni3O8", "space_group": "I4/mmm", "property": "electric field gradients and quadrupole couplings", "method": {"name": "r²SCAN+U (U = 2.4 eV on Ni)", "program": "our DFT code", "known_error": "In our tests on 74 crystals, none a known magnet or with a U, 83 quadrupole couplings lay typically 10% from the measured ones, but small ones can be far off, and in four salts with nearly degenerate d orbitals Fe's Mössbauer splittings were mostly 1.6 to 3 times too large."}, "notes": ["The gradients are for atoms at rest. Vzz is the tensor's principal value of largest size. A coupling is the size of eQVzz/h, for the isotope's tabulated quadrupole moment Q (Stone, IAEA, INDC(NDS)-0833, 2021). A site's number counts its element's sites in the structure's order.", "The gradients are those of the magnetic state, whose order, uneven filling of the orbitals or slight distortion can give a site a gradient or an asymmetry that the structure's symmetry forbids. Where it makes a site's atoms differ, the largest is given. An NQR line leaves out the hyperfine field of that order, which would split it.", "Any hyperfine field from the 4f moments of Nd is left out.", "The remaining notes are on the crystal's structure and ground state.", "Nd is calculated as trivalent, with its 4f electrons held in the core, so their moment and levels are left out. Its PAW file is pslibrary's, regenerated with an added f projector that was set by agreement with VASP.", "In our tests on oxides, the gap in r²SCAN with a U missed measured ones by 0.5 eV on average, and was about as often too wide as too narrow.", "r²SCAN+U can choose the wrong magnetic order, or give one to a crystal that really has none."], "caution": "Some of these results are doubtful; see the notes after them.", "values": {"sites": {"Nd1": {"Vzz_1e21_V_per_m2": null}, "Nd2": {"Vzz_1e21_V_per_m2": null}, "Ni1": {"Vzz_1e21_V_per_m2": 8.31, "asymmetry": 0.0, "isotope": "61Ni", "quadrupole_coupling_size_MHz": 32.5, "highest_NQR_line_MHz": 16.3}, "Ni2": {"Vzz_1e21_V_per_m2": 5.8, "asymmetry": 0.0, "isotope": "61Ni", "quadrupole_coupling_size_MHz": 22.7, "highest_NQR_line_MHz": 11.4}, "O1": {"Vzz_1e21_V_per_m2": 5.07, "asymmetry": 0.18, "Vzz_axis": "at right angles to c (towards a neighbouring Ni)", "isotope": "17O", "quadrupole_coupling_size_MHz": 3.14, "highest_NQR_line_MHz": 0.936}, "O2": {"Vzz_1e21_V_per_m2": 0.83, "asymmetry": 0.0, "Vzz_axis": "along c", "isotope": "17O", "quadrupole_coupling_size_MHz": 0.516, "highest_NQR_line_MHz": 0.155}, "O3": {"Vzz_1e21_V_per_m2": 4.67, "asymmetry": 0.49, "Vzz_axis": "at right angles to c (towards a neighbouring Ni)", "isotope": "17O", "quadrupole_coupling_size_MHz": 2.89, "highest_NQR_line_MHz": 0.832}}}, "structure": {"cell": {"a": 3.981, "c": 25.025}, "sites": [["Nd", "4e", 0, 0, 0.2987], ["Nd", "4e", 0, 0, 0.4337], ["Ni", "2a", 0, 0, 0], ["Ni", "4e", 0, 0, 0.1192], ["O", "4c", 0, 0.5, 0], ["O", "4d", 0, 0.5, 0.25], ["O", "8g", 0, 0.5, 0.1255]], "relaxed_in": "r²SCAN+U (U = 2.4 eV on Ni)", "starting_structure": "a measured one from the Crystallography Open Database"}, "ground_state": {"method": "r²SCAN+U", "program": "our DFT code", "energy_above_hull_meV_per_atom": 134, "magnetic_order_without_4f_moments": "antiferromagnetic"}, "notes_on_the_results": {"notes": ["In 10²¹ V/m², Vzz comes out as +4.01 (asymmetry 0.00) at Nd1 and +0.66 (asymmetry 0.00) at Nd2. That isn't given as a value, since the 4f electrons are frozen as a round shell, which leaves out their own gradient.", "By Löwdin's projections, O1's p orbital along the axis of Vzz holds 1.65 electrons, and the two across it 1.72 each on average; O2's p orbital along the axis of Vzz holds 1.66 electrons, and the two across it 1.66 each on average; O3's p orbital along the axis of Vzz holds 1.66 electrons, and the two across it 1.72 each on average. These counts move charge from anions to cations, so they compare only between sites with like neighbours, and to about 0.03 electron. In our tests an imbalance of under 0.2 electron followed the gradient poorly.", "The gradient at Ni1 and Ni2 is less sure than the known error says. In our repeats of gradients over 0.3 × 10²¹ V/m² that passed our other checks, our DFT code's and VASP's sizes differed by over a quarter at 17 of 48 sites of Ni and 12 of 44 of Ir, against 4% of all others.", "The remaining notes are on the crystal's structure and ground state.", "The lowest calculated mixture of competing phases rests on the fitted energy of Ni, with which that metal's compounds are usually off by 0.1 eV for each of its atoms, and seldom by over 0.3. Alloys and other metal-rich compounds of Ni are left out in r²SCAN+U, and one of them might lower the mixture."]}, "run_times": {"this_property": ["Our DFT code, r²SCAN+U single point with electric field gradients (30 atoms, 100 k-points, spin-polarised): 44 s on 16 vCPUs (AMD EPYC).", "Our DFT code, r²SCAN+U single point (30 atoms, 100 k-points, spin-polarised): 60 s on 16 vCPUs (AMD EPYC).", "Together these used 28 vCPU-minutes."]}}